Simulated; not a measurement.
{"formula": "Hf3O3N2", "space_group": "Cm", "property": "Seebeck coefficient against doping and temperature", "of": {"carriers": "holes"}, "method": {"name": "Boltzmann equation at a constant relaxation time, on HSE06's bands with spin–orbit coupling, as our own script fitted them to its levels and r²SCAN's", "program": "The DFT code and BoltzTraP2 26.3.1", "known_error": "In our only tests with gaps over 1 eV in r²SCAN, on three oxides and TiCoSb, whose gaps reach 2.2 eV, it fell short of all 14 measured coefficients, typically by a third. Our checks add no k-points between the lines that a note describes, so a value can occasionally be off by several times what they show, above all where many bands cross near an edge, as in a supercell."}, "notes": ["Each mass is that of one parabolic band with as many holes and the same conductivity or Seebeck coefficient.", "While one sign of carrier conducts, the coefficient depends on how the relaxation time changes with energy, and not on its length. The second set of values has scattering in proportion to the density of states, which in doped crystals missed measurements by more, nearly always falling short, and sometimes had the wrong sign.", "Doping only moves the Fermi level in the static crystal's bands, which is crude at 10²¹ per cm³. Phonon drag and polarons are left out, and whether the crystal can be so doped or so heated isn't calculated.", "The remaining notes are on the crystal's structure and ground state.", "The gap in r²SCAN is typically 20 to 30% too narrow, by our tests."], "caution": "Some of these results are doubtful; see the notes after them.", "structure": {"cell": {"a": 10.465, "b": 4.037, "c": 10.541, "beta": 90.37}, "sites": [["Hf", "2a", 0, 0, 0], ["Hf", "2a", 0.0023, 0, 0.378], ["Hf", "2a", 0.0527, 0, 0.6809], ["Hf", "2a", 0.6686, 0, 0.1891], ["Hf", "2a", 0.7135, 0, 0.5004], ["Hf", "2a", 0.7164, 0, 0.8716], ["O", "2a", 0.1076, 0, 0.1846], ["O", "2a", 0.1689, 0, 0.866], ["O", "2a", 0.8147, 0, 0.3211], ["O", "2a", 0.8191, 0, 0.0563], ["O", "2a", 0.9043, 0, 0.5531], ["O", "2a", 0.9083, 0, 0.8248], ["N", "2a", 0.1591, 0, 0.5114], ["N", "2a", 0.5565, 0, 0.3553], ["N", "2a", 0.5621, 0, 0.0102], ["N", "2a", 0.6225, 0, 0.6931]], "relaxed_in": "r²SCAN", "starting_structure": "a calculated one from the Alexandria database"}, "values": {"net_doping_per_cm3": [1e+18, 1e+19, 1e+20, 1e+21], "seebeck_coefficient_microvolt_per_K": {"300 K": [641, 444, 256, 102], "600 K": [742, 544, 347, 162], "900 K": [789, 591, 393, 201]}, "seebeck_coefficient_with_scattering_by_density_of_states_microvolt_per_K": {"300 K": [554, 357, 172, 50], "600 K": [670, 472, 278, 113], "900 K": [742, 544, 348, 171]}, "seebeck_coefficient_by_axis_microvolt_per_K": {"best conducting": {"300 K": [649, 451, 262, 102], "600 K": [743, 545, 348, 161], "900 K": [789, 590, 393, 200]}, "second": {"300 K": [592, 395, 207, 95], "600 K": [729, 532, 339, 187], "900 K": [804, 606, 409, 224]}, "third": {"300 K": [604, 407, 220, 98], "600 K": [732, 533, 337, 150], "900 K": [772, 573, 375, 183]}}, "conductivity_over_relaxation_time_1e18_per_ohm_m_s": {"300 K": [0.018, 0.17, 1.7, 15], "600 K": [0.014, 0.14, 1.4, 12], "900 K": [0.011, 0.11, 1.1, 10]}, "conductivity_over_relaxation_time_by_axis_1e18_per_ohm_m_s": {"best conducting": {"300 K": [0.045, 0.45, 4.5, 40], "600 K": [0.037, 0.37, 3.6, 33], "900 K": [0.031, 0.31, 3.0, 28]}, "second": {"300 K": [0.0049, 0.049, 0.43, 2.4], "600 K": [0.0029, 0.029, 0.28, 2.4], "900 K": [0.0024, 0.024, 0.24, 2.3]}, "third": {"300 K": [0.0024, 0.024, 0.21, 1.3], "600 K": [0.0016, 0.016, 0.15, 1.2], "900 K": [0.0012, 0.012, 0.12, 1.0]}}, "fermi_level_below_the_valence_band_top_eV": {"300 K": [-0.12, -0.06, 0.0, 0.1], "600 K": [-0.32, -0.2, -0.07, 0.07], "900 K": [-0.53, -0.35, -0.17, 0.02]}, "conductivity_mass_in_electron_masses": {"300 K": [1.6, 1.6, 1.7, 1.9], "600 K": [2.0, 2.0, 2.1, 2.3], "900 K": [2.5, 2.5, 2.5, 2.7]}, "seebeck_mass_in_electron_masses": {"300 K": [3.1, 3.2, 3.3, 3.7], "600 K": [3.4, 3.4, 3.4, 3.4], "900 K": [3.3, 3.3, 3.3, 3.2]}, "highest_power_factor_over_relaxation_time_1e10_W_per_m_K2_s": {"300 K": 16, "600 K": 32, "900 K": 42}, "doping_at_that_power_factor_per_cm3": {"300 K": 6e+20, "600 K": 9e+20, "900 K": 1e+21}, "seebeck_coefficient_at_that_power_factor_microvolt_per_K": {"300 K": 137, "600 K": 168, "900 K": 201}, "gap_of_these_bands_eV": 4.37}, "ground_state": {"method": "r²SCAN", "program": "dft", "energy_above_hull_meV_per_atom": 20, "magnetic_order": "none"}, "notes_on_the_results": {"notes": ["The bands are r²SCAN's, corrected by a fit to HSE06's own levels at 41 k-points. Near the edges the fit misses a point that is left out of it by about 6 meV, on average.", "The bands have a gap of 4.37 eV, against a gap of 3.55 eV in r²SCAN with spin–orbit coupling.", "Within 0.3 eV of their top, the valence bands have maxima at a point near k = (0.01, 0.18, −0.5) (2 valleys, with one spin), at a point near k = (0, 0.19, 0.5) (2 valleys, with one spin, 0.10 eV lower), at Γ (one valley, with one spin, 0.13 eV lower), at a point near k = (0.22, 0.22, −0.44) (2 valleys, with one spin, 0.18 eV lower) and further off at other points. Here k is in the reciprocal axes of the conventional cell. Valleys with a barrier of under 15 meV between them count as one. Where the coupling parts the spins, a valley that is named for a point may lie beside it. Where two bands cross, the interpolation can make the crossing look like a valley.", "The sums count the calculated bands' states within 1.2 eV of the band edges, with BoltzTraP2's limit on the Fermi function's argument (fd._FD_XMAX) set to 60. For the second set, our script finds the mean squared velocity at each energy in bins of 0.005 meV, on up to eight randomly shifted k-meshes.", "BoltzTraP2 interpolated the bands from 855 k-points that symmetry leaves distinct, and misses further points near the edges by about 1 meV. The crystal's lattice planes lie up to 10.5 Å apart, so each k-point near a band edge was put on a line of 12 across the zone, at right angles to those planes. As a check, the sums were repeated with lines of half as many, and with a Fourier series that is smoother from one line to the next, each time with other random shifts. That changes the given tables of Seebeck coefficients and conductivities by 2% or less, with a coefficient's size taken as at least 86 μV/K and at most 500.", "The values without an axis are for grains of all orientations side by side. In so low a symmetry the axes are the conductivity's principal ones, which are found anew at each doping and temperature. It can conduct under 5% as well along the third as it does at best, so the coefficient there is of little use.", "The highest power factor is sought among the dopings of 10¹⁷ to 10²¹ per cm³ that give the coefficient the carriers' own sign, and leave the Fermi level within 0.5 eV of the gap. At 900 K it is still rising at one of those limits.", "The remaining notes are on the crystal's structure and ground state.", "The crystal lies 20 meV per atom above another structure of this formula, one from our own calculations in space group Cmc2_1."]}, "run_times": {"this_property": ["r²SCAN+SOC single point with band energies, 16 runs (16 atoms, 48 k-points): from 36 s (bands at 11 k-points) to 4.1 min (bands at 72 k-points) on 16 vCPUs, summing to 30 min.", "Gaussian-process model of a hybrid's correction to the bands, 3 runs: 2 to 3 s each on 4 vCPUs (AMD EPYC), summing to 8 s.", "HSE06+SOC single point with band energies, 5 runs (16 atoms, 24 k-points, bands at 6 k-points, light settings): 2.8 to 4.0 min each on 32 vCPUs, summing to 16 min.", "BoltzTraP2, band interpolation and Boltzmann transport, 3 runs (16 atoms, 20 bands): from 43 s to 50 s (both of those: 855 irreducible k-points) on 4 vCPUs (AMD EPYC), summing to 2.4 min.", "BoltzTraP2, band interpolation and search for valleys (16 atoms, 20 bands, 359 irreducible k-points): 6 s on 4 vCPUs (AMD EPYC).", "Together these used 17 vCPU-hours."]}}